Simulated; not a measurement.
{"material": "amorphous Zr₅₆Hf₄₄ oxide", "nominal_atomic_percent": {"Hf": 14.67, "O": 66.67, "Zr": 18.67}, "how_its_cells_were_made": "The learned potential PET-MAD-S 1.6 cooled 6 melts of about 102 atoms (starting temperature 4000 to 4500 K) at 95 to 270 K/ps, with its pressure corrected to DFT's, to 45% of their starting temperature, and then to 300 K in a few ps. VASP, in r²SCAN+rVV10 without spin, then relaxed each glass's atoms and volume at 0 K. Springs kept the hot anions from pairing. So fast a quench leaves more disorder than a real glass has, and the composition may really crystallise or unmix.", "cell": "Number 5 of 6. One cell's values scatter about the glass's.", "atoms_in_the_cell": {"Hf": 15, "O": 68, "Zr": 19}, "structure": {"method": "A learned potential's quench, last relaxed in r²SCAN+rVV10 by our DFT code.", "cubic_cell_side_angstrom": 10.877, "positions_angstrom": {"Hf": [[3.01, 7.42, 5.24], [3.38, 10.59, 8.58], [5.67, 1.01, 0.13], [4.8, 1.84, 3.74], [5.75, 7.24, 7.17], [9.8, 8.69, 1.25], [3.63, 3.4, 7.04], [9.95, 3.0, 9.3], [4.19, 6.67, 1.81], [6.46, 4.47, 9.11], [9.12, 3.55, 4.0], [8.05, 10.32, 8.62], [8.96, 9.3, 4.15], [1.8, 4.04, 3.29], [8.8, 6.65, 9.4]], "O": [[7.58, 0.48, 7.07], [8.0, 3.17, 8.52], [5.38, 0.55, 2.04], [7.43, 4.06, 5.22], [9.86, 9.55, 8.15], [5.67, 3.58, 7.47], [3.01, 5.47, 0.33], [4.45, 10.31, 10.44], [1.72, 7.06, 6.85], [2.09, 0.14, 10.12], [0.25, 1.67, 10.68], [10.1, 4.36, 7.1], [0.09, 8.8, 3.02], [8.01, 4.88, 2.56], [8.86, 10.24, 2.3], [1.3, 6.57, 9.54], [3.32, 1.62, 7.81], [6.87, 10.29, 10.26], [5.84, 6.44, 3.22], [8.67, 2.3, 2.6], [0.28, 4.93, 2.3], [4.43, 5.97, 5.96], [7.03, 8.38, 8.42], [1.78, 9.0, 5.16], [9.73, 5.42, 4.5], [0.03, 7.0, 1.1], [7.68, 5.79, 8.01], [10.36, 10.31, 5.19], [9.08, 0.88, 9.58], [9.84, 7.74, 5.29], [10.02, 5.22, 9.77], [3.61, 4.98, 2.85], [0.99, 3.86, 9.41], [0.34, 0.9, 2.35], [9.18, 2.25, 5.61], [5.26, 10.61, 7.81], [5.35, 6.22, 8.99], [3.03, 2.32, 2.89], [9.33, 3.2, 0.34], [0.24, 3.16, 4.19], [10.07, 6.96, 7.72], [6.97, 6.55, 5.72], [1.71, 3.79, 6.41], [7.28, 9.45, 5.09], [7.65, 5.35, 10.68], [5.84, 3.16, 10.58], [1.67, 1.05, 5.18], [5.71, 3.21, 2.55], [8.28, 7.85, 0.11], [1.68, 6.1, 4.19], [0.03, 1.68, 7.96], [4.7, 8.53, 6.0], [5.81, 8.26, 1.41], [1.86, 3.48, 1.21], [4.3, 3.43, 5.05], [5.52, 5.4, 0.96], [4.44, 10.66, 4.25], [4.12, 8.38, 8.59], [6.08, 1.53, 5.31], [3.1, 4.96, 8.25], [1.58, 9.92, 7.83], [3.77, 7.86, 0.21], [7.47, 1.48, 0.71], [10.42, 10.07, 0.08], [3.8, 1.93, 0.3], [3.6, 7.98, 3.29], [8.7, 7.58, 2.82], [2.56, 10.47, 2.16]], "Zr": [[3.27, 6.67, 9.44], [7.42, 2.45, 6.63], [7.5, 3.49, 1.16], [0.38, 2.27, 6.06], [5.77, 10.42, 5.9], [5.6, 8.69, 10.15], [0.83, 5.15, 0.23], [1.15, 10.55, 3.86], [8.92, 6.01, 6.24], [7.27, 6.59, 1.69], [0.26, 0.06, 9.21], [4.35, 9.72, 2.44], [0.31, 8.68, 6.7], [9.48, 1.07, 1.07], [10.81, 6.69, 3.32], [0.91, 5.27, 7.87], [4.1, 3.75, 1.14], [1.92, 1.31, 0.98], [5.7, 5.07, 4.62]]}}, "density": {"method": "The volume that VASP's r²SCAN+rVV10 gave after the learned potential's quench.", "known_error": "It was 4% from the measured density (root mean square) in 45 oxide glasses and dense films.", "g_per_cm3": 7.1}, "thermal_conductivity": {"method": "Calculated by the harmonic theory of Allen and Feldman, in r²SCAN+rVV10 without spin, by our plane-wave PAW DFT code. That relaxed the cell's atoms again at its volume, to 0.003 eV/Å, and found its force constants by perturbation theory, at 500 eV and Γ. They were interpolated to 4×4×4 wavevectors, with the long-ranged forces of the Born charges. A mode's diffusivity sums its couplings to the others by the heat flux, and we gave that sum's delta function a Gaussian's standard deviation of 1.1 meV, which is four spacings of the lower half of the modes. The modes have Bose–Einstein statistics, and the structure is frozen at every temperature. Anharmonicity, the long free paths of sound waves, any electrons' heat and a film's interfaces are left out.", "known_error": "It usually reads low, and it failed its check on films. For about 55 bulk oxide glasses at room temperature, it gave a median 0.8 of the measured value, and 0.65 to 1.1 for eight in ten. About a quarter of those were measured as diffusivities, which we multiplied by our own heat capacities. For 19 oxide and nitride films the median was 0.8 too, but that range was 0.5 to 1.6, and it predicted the changes between one laboratory's films no better than assuming none. In–Zn and In–Ga–Zn oxides read 0.45 to 0.75, and no oxide of Hf or Zr could be checked. Other temperatures are nearly unchecked, and the cold values can be much lower still, as Si₃N₄'s was at 100 K.", "cautions": ["Some of these results are doubtful; see the notes after them."], "at_300_k_w_per_m_k": 0.906, "along_x_y_and_z_at_300_k_w_per_m_k": [0.903, 0.927, 0.886], "by_temperature_w_per_m_k": {"100 K": 0.431, "150 K": 0.611, "200 K": 0.744, "250 K": 0.839, "300 K": 0.906, "400 K": 0.988, "500 K": 1.03, "600 K": 1.06}, "notes_on_the_results": {"cautions": ["In this cell, some interpolated modes away from Γ are imaginary, and are left out."]}}, "dielectric_response": {"method": "Perturbation theory in r²SCAN+rVV10 by our DFT code, on a shifted 2×2×2 mesh, with the ions' part from the harmonic modes at Γ. One soft mode can dominate that part in a cell.", "known_error": "These weren't themselves checked against measurements. In 356 oxide cells both constants were a median 2% above those of a method in VASP, whose static constant erred by about 25% against measured oxides. That one was 1.6 to 1.8 times too high for five of nine films with much La or Zr, and only 0.4 to 0.6 of the four highest measured constants, those of Nb₂O₅, SrTa₂O₆, LaLuO₃ and a bismuth borate.", "electronic_dielectric_constant": 4.53, "static_dielectric_constant": 23.4, "mean_born_charges_e": {"Hf": 5.02, "O": -2.53, "Zr": 5.1}}, "notes_on_the_results": {"remarks": ["1 of the 6 melts showed Bragg peaks at first, and ended amorphous only when cooled again, faster."]}, "run_times": ["r²SCAN+rVV10 relaxation, perturbation theory with a field and Allen–Feldman sums in our DFT code (102 atoms): 786 s on 16 vCPUs (AMD EPYC)."]}